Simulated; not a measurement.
{"formula": "MgZr3N", "space_group": "Pmmm", "property": "optical response and colour of a metal", "method": {"name": "r²SCAN", "program": "dft", "known_error": "In our tests on 21 metals, its reflectance near 633 nm missed the measured one by 4 percentage points in the median, but by 19 to 28 in copper, TiN and AuAl₂, and in an earlier test by 38 in VN."}, "notes": ["The spectrum is that of independent particles, without local fields or spin–orbit coupling. The free electrons' damping isn't calculated, but taken as 0.1 eV. The transitions between bands are smeared by 0.1 eV, and their lifetimes, which would smooth peaks and dips, are left out.", "A reflectance is a flat surface's at normal incidence, and the colour is that of its mirror reflection in daylight. They and ε are means over polarisations. The film is free-standing and has that mean ε, and the sunlight is AM1.5G. The sphere is far smaller than the wavelength, and a value for a range is a mean over photon energy.", "The lowest plasmon is taken as the first energy at which ε₁ rises through zero with an ε₂ under 2, or under 5 if that zero is sharp. The strongest peak of energy loss can lie far higher. Over 8 eV ε₁ often grazes zero, so the plasmon can be many eV wide, and another zero could have counted. Its energy hasn't been tested against measurement."], "caution": "The crystal's structure or ground state is in some doubt; see the notes after the results.", "structure": {"cell": {"a": 3.329, "b": 4.424, "c": 6.493}, "sites": [["Mg", "1a", 0, 0, 0], ["Zr", "1c", 0, 0, 0.5], ["Zr", "2t", 0.5, 0.5, 0.2665], ["N", "1g", 0, 0.5, 0.5]], "relaxed_in": "r²SCAN", "starting_structure": "a calculated one from the Alexandria database"}, "values": {"unscreened_plasma_energy_of_free_electrons_eV": 3.34, "least_unscreened_plasma_energy_over_polarisations_eV": 2.41, "polarisation_of_plasmon_and_onset": "along a", "lowest_plasmon_eV": 13.76, "interband_onset_eV": null, "reflectance_percent": {"450 nm": 52, "550 nm": 56, "633 nm": 58, "650 nm": 58}, "permittivity_at_633_nm": {"ε1": -2.5, "ε2": 23}, "interband_ε2": {"0.5 eV": 32, "0.75 eV": 31, "1 eV": 26, "1.25 eV": 29, "1.5 eV": 29, "2 eV": 22, "3 eV": 12, "5 eV": 6.6}, "plasmonic_quality_−ε1/ε2_at_633_nm": 0.11, "colour_CIELAB": {"L*": 79, "a*": 1, "b*": 4, "C*": 4}, "sunlight_absorbed_by_an_opaque_piece_percent": 44, "daylight_through_a_10_nm_film_percent": 24, "width_of_hyperbolic_range_eV": 0.0, "absorption_of_a_small_sphere_in_water_um2_per_um3": {"400 to 700 nm": 17, "700 to 1350 nm": 4.7}, "mean_interband_ε2_from_800_to_2500_nm": 29}, "ground_state": {"method": "r²SCAN", "program": "dft", "energy_above_hull_meV_per_atom": 50, "magnetic_order": "none"}, "notes_on_the_results": {"notes": ["The free electrons' plasma energy is 3.34 eV (4.3 along a, 3.0 along b and 2.4 along c). The plasmon is given for light polarised along a, where the crystal conducts best. That polarisation's ε₁ first rises through zero at 1.21 eV, but with an ε₂ of 23 that is too damped to count as a plasmon. The lowest zero that is sharp, or has little loss, is the plasmon at 13.76 eV.", "Up to 8 eV, the mean ε₂ of the transitions between bands has local peaks of 36 at 0.6 eV, 29 at 1.4 eV and 8.4 at 6.5 eV. For light polarised along a, the ε₂ of the transitions between bands is already over 1 at 0.3 eV, the lowest energy that is looked at, so no onset is given. A clear window, in which it stays under 1 just above the plasmon, is looked for only where the plasmon lies under 5 eV.", "At 633 nm, depending on the polarisation, it reflects 58% along a, 59% along b and 57% along c, a contrast of 2 points.", "The absorption of a small sphere of it in water has no strong, clear peak between 0.5 and 5 eV, but rises to 57 μm² per μm³ by 5 eV. The sphere's plasmon needs ε₁ near −3.5 and a small ε₂.", "From 3.84 eV to 4.93 eV, ε₁ is negative for one polarisation and positive for another, and that is the widest of several such stretches. But to count as hyperbolic it has to be larger in size than ε₂ in both, and no such range is 0.05 eV wide. Within that stretch it comes nearest at 4.60 eV, where ε is −0.33 + 6.3i along a, −1.3 + 6.1i along b and 1.7 + 7.3i along c.", "The remaining notes are on the crystal's structure and ground state.", "Another structure of this formula, one built by analogy with a form of Zr₃ZnN, in space group Cmcm, lies 16 meV per atom below the crystal."]}, "run_times": {"this_property": ["r²SCAN single point with independent-particle optics (5 atoms, 630 k-points, 315-point k-mesh for the optics, 70 bands, k·p interpolation between the k-points): 40 s on 4 vCPUs (AMD EPYC)."]}}